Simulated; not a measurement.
{"formula": "LiAcHf2N4", "space_group": "Cmcm", "property": "orbital make-up of the electronic states", "method": {"name": "r²SCAN, with Löwdin's projections of the states", "program": "our DFT code", "known_error": "In our tests on 61 crystals, our DFT code and VASP agreed within 0.05 eV on a centre and 1 point on a share nine times in ten, but another choice of orbitals often changes a share by 10 to 60% of itself, and typically moves a centre by 0.1 eV, or by 0.3 for an early metal's d and 0.7 for a metal's p."}, "notes": ["Our DFT code projects the states on free atoms' orbitals, made orthogonal by Löwdin's method, and our own script averages over energy, so counts and shares are approximate.", "A shell's centre is the mean energy of the middle 80% of its filled states, over all its element's atoms, and its marks are the means around their 10% and 90% points. Its count includes its share of the bonds, so a formally empty shell has one too.", "What a shell has below the lowest energy that is counted, as in the 2s bands of N, O and F, is left out, so its count can be short.", "Energies are from the valence-band top, and states are counted down to −12 eV. A shell may have gaps between its marks, so its centre is a mean and needn't be a level. Weight in a distant band can pull a mark far out, and the centre too.", "The shares of the highest filled and the lowest empty state are means over any states that are degenerate with them. Those within 0.3 eV can differ, since a flatter band nearby can outweigh that state.", "The rest of the states lies in shells that aren't named, such as most elements' outer s, or in no orbital, as between the atoms. Most metals' empty p shells aren't projected on, so their neighbours' counts and shares take in part of that weight.", "The d shell of Ac is wide enough to take in part of the neighbours' states, so its weight in the filled states can be too high.", "The f shell of Ac is empty in the free atom, so its count is mixed in from other states, and its weight in the filled states depends much on the projection.", "These states are calculated without spin–orbit coupling, which would split Hf 5d."], "caution": "The crystal's structure or ground state is in some doubt; see the notes after the results.", "values": {"filled_shells": {"Ac 6d": {"electrons_per_atom": 1.4, "centre_eV": -2.65, "lower_mark_eV": -4.6, "upper_mark_eV": -1.2}, "Ac 5f": {"electrons_per_atom": 0.5, "centre_eV": -2.05, "lower_mark_eV": -4.4, "upper_mark_eV": -0.7}, "Hf 5d": {"electrons_per_atom": 2.0, "centre_eV": -2.96, "lower_mark_eV": -4.4, "upper_mark_eV": -1.5}, "N 2p": {"electrons_per_atom": 4.2, "centre_eV": -2.33, "lower_mark_eV": -4.0, "upper_mark_eV": -0.8}}, "shares_within_0.3_eV_of_the_valence_band_top_percent": {"N 2p": 89, "Ac 5f": 3, "Hf 5d": 3, "Ac 6d": 2, "the rest": 4}, "shares_within_0.3_eV_of_the_conduction_band_bottom_percent": {"Hf 5d": 49, "Ac 6d": 34, "N 2p": 11, "Ac 5f": 2, "the rest": 4}, "shares_of_the_highest_filled_state_percent": {"N 2p": 93, "Ac 6d": 2, "Hf 5d": 1, "Ac 5f": 1, "the rest": 3}, "shares_of_the_lowest_empty_state_percent": {"Hf 5d": 51, "Ac 6d": 37, "N 2p": 8, "Ac 5f": 2, "the rest": 3}}, "structure": {"cell": {"a": 3.335, "b": 10.957, "c": 11.166}, "sites": [["Li", "4c", 0, 0.1657, 0.25], ["Ac", "4c", 0, 0.8964, 0.25], ["Hf", "8f", 0, 0.3643, 0.5573], ["N", "4a", 0, 0, 0], ["N", "4c", 0, 0.5743, 0.25], ["N", "8f", 0, 0.2595, 0.1055]], "relaxed_in": "r²SCAN", "starting_structure": "a calculated one from the Alexandria database"}, "ground_state": {"method": "r²SCAN", "program": "our DFT code", "energy_above_hull_meV_per_atom": 0, "magnetic_order": "none"}, "notes_on_the_results": {"notes": ["The remaining notes are on the crystal's structure and ground state.", "In r²SCAN, a gap as narrow as this crystal's is often half the real one, or less."]}, "run_times": {"this_property": ["Our DFT code, r²SCAN single point with density of states (16 atoms, 243 k-points, 1,445-point k-mesh for the density of states): 62 s on 16 vCPUs (Intel Xeon)."]}}